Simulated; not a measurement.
{"formula": "K2Sc2SnSe6", "space_group": "C2/m", "property": "electric field gradients and quadrupole couplings", "method": {"name": "r²SCAN+rVV10", "program": "dft", "known_error": "In our tests on 74 crystals, 83 quadrupole couplings of various elements lay typically 10% from the measured ones, and within 25% four times in five, though small ones can be far off."}, "notes": ["The gradients are for atoms at rest. Vzz is the tensor's principal value of largest size. A coupling is the size of eQVzz/h, for the isotope's tabulated quadrupole moment Q (Stone, IAEA, INDC(NDS)-0833, 2021). A site's number counts its element's sites in the structure's order.", "Spin–orbit coupling is left out, which can move the gradients at and beside Sn. In our tests it moved some heavy elements' by next to nothing, and Bi's in Bi₂Se₃ by over half.", "The remaining notes are on the crystal's structure and ground state.", "With spin–orbit coupling a gap in r²SCAN+rVV10 is usually too narrow, so it needn't be nearer the real one than the gap without."], "caution": "The crystal's structure or ground state is in some doubt; see the notes after the results.", "structure": {"cell": {"a": 6.756, "b": 11.768, "c": 8.071, "beta": 106.41}, "sites": [["K", "4g", 0, 0.1671, 0], ["Sc", "4h", 0, 0.3315, 0.5], ["Sn", "2c", 0, 0, 0.5], ["Se", "4i", 0.2656, 0, 0.3058], ["Se", "8j", 0.2339, 0.1652, 0.6966]], "relaxed_in": "r²SCAN+rVV10", "starting_structure": "a calculated one from the Alexandria database"}, "values": {"sites": {"K": {"Vzz_1e21_V_per_m2": -1.86, "asymmetry": 0.03, "isotope": "39K", "quadrupole_coupling_size_MHz": 2.72, "highest_NQR_line_MHz": 1.36}, "Sc": {"Vzz_1e21_V_per_m2": -0.19, "asymmetry": 0.63, "Vzz_axis": "towards a neighbouring Se", "isotope": "45Sc", "quadrupole_coupling_size_MHz": 1.01, "highest_NQR_line_MHz": 0.208}, "Sn": {"Vzz_1e21_V_per_m2": -3.37, "asymmetry": 0.45}, "Se1": {"Vzz_1e21_V_per_m2": 19.3, "asymmetry": 0.09}, "Se2": {"Vzz_1e21_V_per_m2": 16.1, "asymmetry": 0.09}}}, "ground_state": {"method": "r²SCAN+rVV10", "program": "dft", "energy_above_hull_meV_per_atom": 18, "magnetic_order": "none"}, "notes_on_the_results": {"notes": ["The remaining notes are on the crystal's structure and ground state.", "At its size, the gap in r²SCAN+rVV10 is typically 20 to 40% too narrow, by our tests, and can be under half the real one."]}, "run_times": {"this_property": ["r²SCAN+rVV10 single point with electric field gradients (11 atoms, 180 k-points): 13 s on 16 vCPUs (Intel Xeon)."]}}